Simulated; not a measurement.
{"formula": "Y5ZrAg4", "space_group": "P4/mmm", "property": "Bader charges", "method": {"name": "r²SCAN, with Bader's analysis of the density", "program": "our DFT code", "known_error": "In our tests on over 100 crystals, our DFT code's and VASP's mean charges of an element differed by 0.01 e in the median, and by about 0.3 e at most, in perchlorates, where our DFT code's match a calculation with all the electrons."}, "notes": ["Sites are numbered by element in the order of the structure's list, and are given only where an element's atoms differ by 0.05 e or more.", "A Bader charge is not an oxidation state: in a salt it's usually smaller, and in an alloy it also counts how the atoms share the space.", "Our own script averages the atoms' charges, and gives any maximum of the density on a bond between two like atoms of a non-metal or metalloid to those atoms.", "Electrons between the atoms, as in an electride, count as an atom's unless the density has a maximum there."], "caution": "The crystal's structure or ground state is in some doubt; see the notes after the results.", "values": {"mean_charges_e": {"Y": 1.46, "Zr": -0.98, "Ag": -1.58}, "charges_of_unlike_sites_e": {"Y1": 1.58, "Y2": 1.6, "Y3": 1.27}, "mean_basin_volumes_Å3": {"Y": 17.9, "Zr": 35.7, "Ag": 30.3}}, "structure": {"cell": {"a": 3.579, "c": 19.258}, "sites": [["Y", "1a", 0, 0, 0], ["Y", "2g", 0, 0, 0.1912], ["Y", "2g", 0, 0, 0.3839], ["Zr", "1d", 0.5, 0.5, 0.5], ["Ag", "2h", 0.5, 0.5, 0.0948], ["Ag", "2h", 0.5, 0.5, 0.2878]], "relaxed_in": "r²SCAN", "starting_structure": "a calculated one from the Alexandria database"}, "ground_state": {"method": "r²SCAN", "program": "our DFT code", "energy_above_hull_meV_per_atom": 39, "magnetic_order": "antiferromagnetic"}, "notes_on_the_results": {"notes": ["The remaining notes are on the crystal's structure and ground state.", "Only some starts reach its moments, and DFT often gives such a metal moments that the real one lacks, so this one's may not be real."]}, "run_times": {"this_property": ["Our DFT code, r²SCAN single point with Bader charges (20 atoms, 196 k-points, spin-polarised): 72 s on 16 vCPUs (AMD EPYC)."]}}